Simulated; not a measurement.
{"formula": "NaScO2", "space_group": "R-3m", "property": "Seebeck coefficient against doping and temperature", "of": {"carriers": "electrons"}, "method": {"name": "Boltzmann equation at a constant relaxation time, on r²SCAN's bands with spin–orbit coupling", "program": "The DFT code and BoltzTraP2 26.3.1", "known_error": "In our only tests with gaps over 1 eV in r²SCAN, on three oxides and TiCoSb, whose gaps reach 2.2 eV, it fell short of all 14 measured coefficients, typically by a third."}, "notes": ["BoltzTraP2 interpolated the bands from 272 k-points that symmetry leaves distinct, and misses further points near the edges by about 1 meV.", "Each mass is that of one parabolic band with as many electrons and the same conductivity or Seebeck coefficient.", "The values without an axis are for grains of all orientations side by side.", "While one sign of carrier conducts, the coefficient depends on how the relaxation time changes with energy, and not on its length. The second set of values has scattering in proportion to the density of states, which in doped crystals missed measurements by more, nearly always falling short, and sometimes had the wrong sign.", "Doping only moves the Fermi level in the static crystal's bands, which is crude at 10²¹ per cm³. Phonon drag and polarons are left out, and whether the crystal can be so doped or so heated isn't calculated.", "The remaining notes are on the crystal's structure and ground state.", "The gap in r²SCAN is typically 20 to 30% too narrow, by our tests."], "caution": "Some of these results are doubtful; see the notes after them.", "structure": {"cell": {"a": 3.156, "c": 16.187}, "sites": [["Na", "3a", 0, 0, 0], ["Sc", "3b", 0, 0, 0.5], ["O", "6c", 0, 0, 0.2349]], "relaxed_in": "r²SCAN", "starting_structure": "a measured one from the Crystallography Open Database"}, "values": {"net_doping_per_cm3": [1e+18, 1e+19, 1e+20, 1e+21], "seebeck_coefficient_microvolt_per_K": {"300 K": [-624, -426, -234, -82], "600 K": [-717, -519, -323, -146], "900 K": [-775, -576, -379, -193]}, "seebeck_coefficient_with_scattering_by_density_of_states_microvolt_per_K": {"300 K": [-571, -374, -186, -49], "600 K": [-661, -463, -268, -95], "900 K": [-714, -516, -319, -136]}, "seebeck_coefficient_by_axis_microvolt_per_K": {"a": {"300 K": [-625, -428, -236, -84], "600 K": [-721, -523, -327, -151], "900 K": [-782, -583, -386, -201]}, "c": {"300 K": [-619, -422, -229, -73], "600 K": [-703, -505, -308, -126], "900 K": [-747, -548, -351, -159]}}, "conductivity_over_relaxation_time_1e18_per_ohm_m_s": {"300 K": [0.023, 0.23, 2.3, 22], "600 K": [0.022, 0.22, 2.2, 21], "900 K": [0.02, 0.2, 2.0, 19]}, "conductivity_over_relaxation_time_by_axis_1e18_per_ohm_m_s": {"a": {"300 K": [0.027, 0.27, 2.6, 25], "600 K": [0.026, 0.26, 2.5, 25], "900 K": [0.024, 0.24, 2.4, 24]}, "c": {"300 K": [0.016, 0.16, 1.6, 14], "600 K": [0.014, 0.14, 1.4, 12], "900 K": [0.012, 0.12, 1.2, 11]}}, "fermi_level_above_the_conduction_band_bottom_eV": {"300 K": [-0.12, -0.06, 0.0, 0.12], "600 K": [-0.3, -0.18, -0.06, 0.1], "900 K": [-0.5, -0.33, -0.14, 0.07]}, "conductivity_mass_in_electron_masses": {"300 K": [1.2, 1.2, 1.2, 1.3], "600 K": [1.3, 1.3, 1.3, 1.4], "900 K": [1.4, 1.4, 1.4, 1.5]}, "seebeck_mass_in_electron_masses": {"300 K": [2.7, 2.8, 2.8, 2.8], "600 K": [2.8, 2.8, 2.8, 2.9], "900 K": [2.9, 2.9, 3.0, 3.0]}, "highest_power_factor_over_relaxation_time_1e10_W_per_m_K2_s": {"300 K": 16, "600 K": 44, "900 K": 72}, "doping_at_that_power_factor_per_cm3": {"300 K": 4e+20, "600 K": 1e+21, "900 K": 1e+21}, "seebeck_coefficient_at_that_power_factor_microvolt_per_K": {"300 K": -130, "600 K": -146, "900 K": -193}, "gap_of_these_bands_eV": 4.58}, "ground_state": {"method": "r²SCAN", "program": "dft", "energy_above_hull_meV_per_atom": 0, "magnetic_order": "none"}, "notes_on_the_results": {"notes": ["The bands have a gap of 4.58 eV, against a gap of 4.59 eV without spin–orbit coupling.", "Within 0.3 eV of their bottom, the conduction bands have minima at the zone-boundary point k = (0, 0.5, 1) (3 valleys). Here k is in the reciprocal axes of the conventional cell. Valleys with a barrier of under 15 meV between them count as one.", "The highest power factor is sought among the dopings of 10¹⁷ to 10²¹ per cm³ that give the coefficient the carriers' own sign, and leave the Fermi level within 0.5 eV of the gap. At 600 and 900 K it is still rising at one of those limits.", "The remaining notes are on the crystal's structure and ground state.", "Learned potentials relaxed some other structures of this formula and put them higher, and DFT didn't calculate them, so one may still be lower."]}, "run_times": {"this_property": ["r²SCAN+SOC single point with band energies, 2 runs (4 atoms, 196 k-points): 6 s (bands at 15 k-points) and 11 s (bands at 98 k-points) on 4 vCPUs (AMD EPYC).", "r²SCAN+SOC single point with band energies (4 atoms, 196 k-points, bands at 199 k-points): 7 s on 16 vCPUs (AMD EPYC).", "BoltzTraP2, band interpolation and Boltzmann transport (4 atoms, 5 bands, 272 irreducible k-points): 8 s on 4 vCPUs (AMD EPYC).", "BoltzTraP2, band interpolation and search for valleys (4 atoms, 5 bands, 272 irreducible k-points): 7 s on 4 vCPUs (AMD EPYC).", "Together these used 4.0 vCPU-minutes."]}}